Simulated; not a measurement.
{"formula": "Rb4OCl", "space_group": "C2/c", "property": "electric field gradients and quadrupole couplings", "method": {"name": "r²SCAN+rVV10", "program": "dft", "known_error": "In our tests on 74 crystals, 83 quadrupole couplings of various elements lay typically 10% from the measured ones, and within 25% four times in five, though small ones can be far off."}, "notes": ["The gradients are for atoms at rest. Vzz is the tensor's principal value of largest size. A coupling is the size of eQVzz/h, for the isotope's tabulated quadrupole moment Q (Stone, IAEA, INDC(NDS)-0833, 2021). A site's number counts its element's sites in the structure's order."], "caution": "Some of these results are doubtful; see the notes after them.", "structure": {"cell": {"a": 9.04, "b": 17.229, "c": 7.884, "beta": 122.69}, "sites": [["Rb", "8f", 0.1884, 0.0517, 0.1712], ["Rb", "8f", 0.2207, 0.1691, 0.7708], ["O", "4e", 0, 0.9424, 0.25], ["Cl", "4e", 0, 0.6777, 0.25]], "relaxed_in": "r²SCAN+rVV10", "starting_structure": "a calculated one from the Alexandria database"}, "values": {"sites": {"Rb1": {"Vzz_1e21_V_per_m2": 10.2, "asymmetry": 0.63, "isotope": "87Rb", "quadrupole_coupling_size_MHz": 33.1, "highest_NQR_line_MHz": 17.6}, "Rb2": {"Vzz_1e21_V_per_m2": -6.25, "asymmetry": 0.28, "isotope": "87Rb", "quadrupole_coupling_size_MHz": 20.2, "highest_NQR_line_MHz": 10.2}, "O": {"Vzz_1e21_V_per_m2": -0.58, "asymmetry": 0.05, "isotope": "17O", "quadrupole_coupling_size_MHz": 0.36, "highest_NQR_line_MHz": 0.108}, "Cl": {"Vzz_1e21_V_per_m2": -0.74, "asymmetry": 0.28, "Vzz_axis": "at 54° to its shortest bond (to Rb)", "isotope": "35Cl", "quadrupole_coupling_size_MHz": 1.47, "highest_NQR_line_MHz": 0.744}}}, "ground_state": {"method": "r²SCAN+rVV10", "program": "dft", "energy_above_hull_meV_per_atom": 58, "magnetic_order": "none"}, "notes_on_the_results": {"notes": ["By Löwdin's projections, Cl's p orbital along the axis of Vzz holds 1.95 electrons, and the two across it 1.93 each on average. These counts move charge from anions to cations, so they compare only between sites with like neighbours, and to about 0.03 electron. In our tests an imbalance of under 0.2 electron followed the gradient poorly.", "At Rb1, Rb2 and O, a coarser mesh of k-points may change the gradient by up to a quarter, or by 0.04 × 10²¹ V/m² where it is small."]}, "run_times": {"this_property": ["r²SCAN+rVV10 single point with electric field gradients, 2 runs (12 atoms): 18 s (162 k-points) and 40 s (384 k-points) on 16 vCPUs (Intel Xeon).", "r²SCAN+rVV10 single point (12 atoms, 162 k-points): 26 s on 16 vCPUs (AMD EPYC).", "Together these used 22 vCPU-minutes."]}}